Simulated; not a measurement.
{"formula": "Y3Fe5O12", "space_group": "Ia-3d", "property": "the elastic constants, and the bulk, shear and Young's moduli", "method": {"name": "small strains, starting from the crystal as relaxed in PBE", "program": "our DFT code", "run_in": "PBE", "as_run": ["Our DFT code strained the relaxed crystal, in PBE."], "in_general": "The cell is strained slightly along each independent direction, its atoms are relaxed, and the elastic constants are read from the stresses, in the ground state's own method and magnetic order. The moduli are Hill's means for a dense polycrystal at 0 K. They say how a perfect crystal gives at first, and nothing of when it yields or breaks. Our DFT code, VASP or ABINIT gives the forces and stresses, and our own scripts fit the constants to them. Outside our DFT code they also relax the atoms, and they correct VASP's stress for its cutoff."}, "notes": ["Our DFT code strained the relaxed crystal, in PBE."], "values": {"bulk_modulus_in_GPa": 146, "shear_modulus_in_GPa": 66, "Young's_modulus_in_GPa": 171}, "structure": {"cell": {"a": 12.414}, "sites": [["Y", "24c", 0.125, 0, 0.25], ["Fe", "16a", 0, 0, 0], ["Fe", "24d", 0.375, 0, 0.25], ["O", "96h", 0.0272, 0.0564, 0.6505]], "relaxed_in": "PBE", "starting_structure": "a measured one from the Crystallography Open Database"}, "notes_on_the_results": {"notes": ["Elastic constants in GPa (atoms relaxed under strains of about 1%): C₁₁ = 232, C₁₂ = 103, C₄₄ = 66.2.", "A polycrystal, by Hill's mean: bulk modulus 146 GPa, shear modulus 65.5 GPa, Young's modulus 171 GPa, Poisson's ratio 0.30."]}, "run_times": {"this_calculation": ["Our DFT code, PBE relaxation in a fixed cell for the elastic constants, 3 runs (80 atoms, 4×4×4 k-mesh, spin-polarised): from 2.6 min (2 steps) to 17 min (6 steps) on 16 vCPUs, summing to 29 min."]}}